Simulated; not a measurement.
{"formula": "EuAuSb", "space_group": "P6_3/mmc", "property": "Mössbauer parameters", "of": {"nucleus": "151Eu"}, "method": {"name": "r²SCAN+rVV10", "program": "dft", "known_error": "In our tests its isomer shifts missed 26 measured ones by 1.3 mm/s on average, of a range of 14."}, "notes": ["The parameters are for atoms at rest. Velocities are for the γ ray of 21.54 keV. The coupling is eQVzz, for the ground level's tabulated quadrupole moment Q of +903 mb (Stone, IAEA, INDC(NDS)-0833, 2021).", "The isomer shift is against EuF₃, from the density at the nucleus by a straight line that is fitted to the measured shifts of 26 sites. It spreads the shifts of Eu(II) about half as widely again as they are measured. For Eu(III) it has held only in oxides and a fluoride. Beside Cl and Br, r²SCAN left that ion partly divalent, and its shift 4 mm/s too low. We haven't compared this nucleus's calculated couplings with measured ones.", "Spin–orbit coupling is left out, which can move the gradients at and beside Eu, Au and Sb. In our tests it moved some heavy elements' by next to nothing, and Bi's in Bi₂Se₃ by over half.", "The gradients are those of the magnetic state, whose order, uneven filling of the orbitals or slight distortion can give a site a gradient or an asymmetry that the structure's symmetry forbids.", "In a metal, Eu that is really trivalent or of intermediate valence can come out too nearly divalent, with a shift that is several mm/s too low.", "The remaining notes are on the crystal's structure and ground state.", "r²SCAN can make the volume of a compound of divalent Eu 5% too small."], "caution": "The crystal's structure or ground state is in some doubt; see the notes after the results.", "values": {"sites": {"Eu": {"isomer_shift_mm_per_s": -11.6, "quadrupole_coupling_mm_per_s": 1.05, "Vzz_1e21_V_per_m2": 0.84, "asymmetry": 0, "Vzz_axis": "along c"}}}, "structure": {"cell": {"a": 4.681, "c": 8.296}, "sites": [["Eu", "2a", 0, 0, 0], ["Au", "2c", "1/3", "2/3", 0.25], ["Sb", "2d", "1/3", "2/3", 0.75]], "relaxed_in": "r²SCAN+rVV10", "starting_structure": "a measured one from the Crystallography Open Database"}, "ground_state": {"method": "r²SCAN+rVV10", "program": "dft", "energy_above_hull_meV_per_atom": 0, "magnetic_order": "ferromagnetic"}, "notes_on_the_results": {"notes": ["No hyperfine field is given, since in our tests at Eu and Gd its contact part was 3 to 8 times the whole measured field.", "The remaining notes are on the crystal's structure and ground state.", "r²SCAN puts europium's filled 4f states too high, which often closes a gap, and then makes its magnetic order unreliable. In that functional the crystal's electrons nearly fill whole bands, so the real one may well be a semiconductor.", "Spin–orbit coupling takes the ground state's density of states at the Fermi level from 0.14 to 0.23 per eV per atom.", "r²SCAN+rVV10 can choose the wrong magnetic order in a metal."]}, "run_times": {"this_property": ["r²SCAN+rVV10 single point with electric field gradients, 2 runs (6 atoms, spin-polarised): 67 s (1,568 k-points) and 97 s (3,000 k-points) on 16 vCPUs (Intel Xeon)."]}}